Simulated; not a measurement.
{"formula": "Co2MnAl", "space_group": "Fm-3m", "property": "vacancy", "of": {"defect": "Mn vacancy", "ends_as": "Co on Mn's site beside a vacancy of Co", "charge": 0}, "method": {"name": "r²SCAN supercell, relaxed in a fixed cell", "program": "dft", "known_error": "In 25 pure metals the vacancy's energy was 0.3 eV from the measured one on average and up to 1.1 eV off; no alloy or metallic compound was checked, and of magnetic compounds only two oxides, whose O vacancies were 0.3 and 0.9 eV too high."}, "notes": ["It is in a ferromagnetic supercell of 64 atoms that repeats every 9.8 Å.", "In the compound the chemical potential of Mn is at most its element's, and wherever it is lower, the vacancy costs less by as much.", "The remaining notes are on the crystal's structure and ground state.", "r²SCAN puts the magnetic metals Cr, Fe and Co too low in energy beside many of their compounds, so one that has been made can seem unstable, most of all where that element is among its competing phases.", "r²SCAN can give a metal moments that are too large, or that the real one lacks, and can choose the wrong order."], "structure": {"cell": {"a": 5.661}, "sites": [["Co", "8c", 0.25, 0.25, 0.25], ["Mn", "4a", 0, 0, 0], ["Al", "4b", 0.5, 0.5, 0.5]], "relaxed_in": "r²SCAN", "starting_structure": "a calculated one from the Materials Project"}, "values": {"formation_energy_with_its_atom_put_in_its_element_eV": 1.75, "the_same_with_no_atom_moved_eV": 3.49, "element_as": "antiferromagnetic δ-Mn (space group Im-3m, lower in r²SCAN than its usual form)", "change_of_net_moment_muB": 3.1}, "ground_state": {"method": "r²SCAN", "program": "dft", "energy_above_hull_meV_per_atom": 8, "magnetic_order": "ferromagnetic"}, "notes_on_the_results": {"notes": ["Relaxing moves the nearest atoms: 8 Co by 0.03 to 2.44 Å inwards; 6 Al by 0.02 Å outwards on average. One Co atom moves into the empty site and leaves its own, so the defect is an antisite beside a vacancy of Co. The distances that shorten by 0.4 Å or more, to under 3.6 Å, are 3 Co–Co from 4.00 to 2.41 Å, 3 Co–Co from 2.83 to 2.41 Å, 1 Co–Co from 4.90 to 2.41 Å and 3 Al–Co from 4.69 to 2.88 Å.", "A learned potential (PET-OMat) gave DFT its first guess. It also pushed the atoms around this vacancy to look for other minima, and the lowest that it reached in that way led DFT to the form that counts. Such a search can miss a still lower one. Also relaxed: the same site from its first guess, 0.74 eV higher (its largest move is Co's 0.21 Å)."]}, "run_times": {"this_property": ["The learned potential PET-OMat, relaxations of a supercell with a vacancy (63 atoms, 1 defect position): 22 s on 16 vCPUs (AMD EPYC).", "r²SCAN relaxation in a fixed cell, 3 runs (3×3×3 k-mesh, spin-polarised): from 58 s (63 atoms, 7 steps) to 1.8 min (63 atoms, 5 steps) on 16 vCPUs (AMD EPYC), summing to 4.1 min.", "r²SCAN single point, 2 runs (4 atoms, spin-polarised): 5 s (432 k-points) and 10 s (3,456 k-points) on 4 vCPUs (AMD EPYC).", "r²SCAN single point, 2 runs (63 atoms, spin-polarised): 95 s (3×3×3 k-mesh) and 4.9 min (6×6×6 k-mesh) on 16 vCPUs (AMD EPYC).", "Together these used 3.0 vCPU-hours.", "Its runs, timed or not, include those on the perfect crystal, but not any shared ones behind its element's energy."]}}